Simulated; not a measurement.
{"formula": "YAg2", "space_group": "I4/mmm", "property": "Raman spectrum", "method": {"name": "harmonic modes at Γ, from force constants by perturbation theory in r²SCAN", "program": "The DFT code, with our own scripts for the modes and their symmetries", "known_error": "In our tests on 8 metals, half of 23 measured Raman lines were met within 2.1%, but three were 13 to 15% off."}, "notes": ["The lines' areas aren't calculated.", "The k-points can move a metal's low modes far: in our tests a denser mesh raised one by half in one metal, and made a large imaginary one real in another."], "caution": "Some of these results are doubtful; see the notes after them.", "values": {"lines_allowed_by_symmetry": 2, "strongest_line_cm-1": null, "strongest_line_percent_of_area": null, "strongest_line_efficiency_1e-9_per_cm_per_sr": null, "total_efficiency_1e-9_per_cm_per_sr": null, "lines": [{"frequency_cm-1": 103, "symmetry": "Eg", "kinetic_energy_and_motion": "Ag 100%"}, {"frequency_cm-1": 118, "symmetry": "A1g", "kinetic_energy_and_motion": "Ag 100%"}], "optical_modes_by_where_symmetry_allows_them": {"Raman": "A1g + Eg", "infrared": "A2u + Eu"}}, "structure": {"cell": {"a": 3.715, "c": 9.226}, "sites": [["Y", "2a", 0, 0, 0], ["Ag", "4e", 0, 0, 0.3291]], "relaxed_in": "r²SCAN", "starting_structure": "a calculated one from the Materials Project"}, "ground_state": {"method": "r²SCAN", "program": "dft", "energy_above_hull_meV_per_atom": 0, "magnetic_order": "none"}, "notes_on_the_results": {"notes": ["In r²SCAN the crystal has no gap, so any laser would be in resonance.", "A separate calculation of its harmonic spectrum, by frozen waves, found no imaginary mode at its own wavevectors.", "The remaining notes are on the crystal's structure and ground state.", "Learned potentials relaxed some other structures of this formula and put them higher, and DFT didn't calculate them, so one may still be lower."]}, "run_times": {"this_property": ["r²SCAN DFPT Γ-point phonons with their ground state (3 atoms, 3,200 k-points): 2.2 min on 16 vCPUs (AMD EPYC)."]}}